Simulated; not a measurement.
{"formula": "Ba4Mn3TiO12", "space_group": "R-3m", "property": "altermagnetism and spin splitting", "method": {"name": "r²SCAN+U (U = 1.7 eV on Mn and 1.4 eV on Ti)", "program": "dft", "known_error": "Its classing of a given order agreed with a second analysis for all 137 antiferromagnets in our tests, so it is as sure as the calculated order and structure."}, "notes": ["These values belong to the calculated collinear order, which may well not be the real one, and another order would have others.", "In the calculated order, spins are opposed in all of the Mn1–Mn2 pairs at 2.50 Å. An element's sites are numbered as they come in the structure. The real crystal's pattern can be another.", "The remaining notes are on the crystal's structure and ground state.", "In our tests on oxides, the gap in r²SCAN with a U missed measured ones by 0.5 eV on average, and was about as often too wide as too narrow.", "r²SCAN+U can choose the wrong magnetic order, or give one to a crystal that really has none."], "structure": {"cell": {"a": 5.667, "c": 27.799}, "sites": [["Ba", "6c", 0, 0, 0.2125], ["Ba", "6c", 0, 0, 0.3729], ["Mn", "3a", 0, 0, 0], ["Mn", "6c", 0, 0, 0.0901], ["Ti", "3b", 0, 0, 0.5], ["O", "18h", 0.1471, 0.8529, 0.956], ["O", "18h", 0.1662, 0.8338, 0.1263]], "relaxed_in": "r²SCAN+U (U = 1.7 eV on Mn and 1.4 eV on Ti)", "starting_structure": "a guess, made by putting other elements into another crystal's structure, and relaxing or resizing it with learned potentials"}, "values": {"is_altermagnet": false, "largest_spin_moment_within_a_sphere_μB": 2.59}, "ground_state": {"method": "r²SCAN+U", "program": "dft", "energy_above_hull_meV_per_atom": 0, "magnetic_order": "antiferromagnetic"}, "notes_on_the_results": {"notes": ["It isn't an altermagnet, since a translation takes one spin's atoms to the other's, which makes the two spins' bands the same at every k-point. None of the orders that were searched is one."]}}